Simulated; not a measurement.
{"material": "CaAl₂ on AlN(0001)", "family": "contacts to nitride semiconductors", "design": {"semiconductor": "AlN", "face": "(0001)", "contact": "CaAl2"}, "name": "CaAl₂ on AlN(0001)", "semiconductor": "AlN", "semiconductor_face": "(0001)", "contact": "CaAl2", "contact_structure": "relaxed from COD 1010450", "contact_space_group": "Fd-3m", "spin": "none, so any magnetic order is left out", "terminating_element": null, "segregated_element": null, "method": "Periodic cells of alternating semiconductor and contact, each with two interfaces and its own orientation of the contact, which takes the strain. The learned potential PET-MAD chose each cell's endings and arrangement. Our DFT code then relaxed all but the semiconductor's middle in r²SCAN (PAW, 480 eV). A barrier joins r²SCAN's Fermi level to the bulk's HSE06 band edges through the electrostatic potential in that middle, with spin–orbit coupling in the valence edge. It is the named face's, and the interface energy is the mean of that face's and the opposite one's. The interface energy is against the bulk semiconductor and the strained contact, whose strain energy is the learned potential's, at the chemical potentials given, which are in the middle of any range that is left free, and against the pure element for any added atoms. That with no reservoir has each cell at the potentials that favour it least, of those that the two crystals allow. A relaxation has settled once its forces are under 0.12 eV/Å and the next step promises under 0.03 eV, or once they are under 0.35 eV/Å and two steps have gained under 0.03 eV.", "check_against_measurements": {"summary": "This method failed its comparison with measurements on such contacts. Against published electron barriers of 13 contacts on GaN and AlN, it was 1.16 eV off (root mean square), though studies of n-type and p-type layers differ by more than that among themselves. Within one study, the difference between two contacts was 1.00 eV off, which is worse than the 0.42 eV of predicting none. AlGaN₂, BN, most compounds and interface energies are unchecked. That comparison came before the search was made to favour stoichiometric faces, and a rerun of most of its cases was still worse than predicting none. The calculated gaps of GaN and AlN are 3.15 and 5.61 eV, against a measured 3.43 (Liu et al., MRS Proceedings) and 6.02 (Physical Review B 82, 075208, 2010). So these values are this method's, and aren't known to be a real contact's.", "properties": {}}, "notes": ["with one cell, the barrier is that of the arrangement found, and another search could give a different one", "on this polar face the barrier is rough, as the potential's slope in the semiconductor's middle is followed in a straight line to the face", "every interface is clean and at 0 K; the search lets the outer 3 to 4 Å of each crystal mix, which for a reactive metal can take up most or all of the contact, as that may be only 11 Å thick", "the search is short and can miss the lowest arrangement, and the barriers have no image lowering or band bending", "the k-mesh is shifted to leave out the zone's centre, so states at a band's very edge aren't sampled; a negative barrier means that the Fermi level lies in the band, and its size is rough", "VASP supplied the band edges' small steps from the k-mesh to the true extrema, and the spin–orbit shift", "in choosing the cells, any more or less N than a stoichiometric face has was priced at whichever end of the semiconductor's range of chemical potentials favours it least", "the search could add or remove outer atoms, so the element that meets the contact needn't be the one that usually ends this face"], "electron_barrier_eV": 2.16, "hole_barrier_eV": 3.45, "hse06_band_gap_eV": 5.61, "interface_energy_J_per_m2": 1.71, "interface_energy_with_no_reservoir_J_per_m2": 1.8, "values_are": "means over the cells", "cells_without_a_result": 0, "barrier_standard_error_eV": 0.27, "barrier_standard_error_is": "from the 0.27 eV by which such a contact's cells usually scatter", "chemical_potentials_against_the_elements_eV": {"Al": -0.27, "N": -2.99, "Ca": -0.55}, "cells": [{"contact_face": "(111)", "contact_strains_percent": [-4.7, -4.7], "area_angstrom2": 25.1, "formula": "Al40Ca7N27", "electron_barrier_eV": 2.16, "hole_barrier_eV": 3.45, "interface_energy_J_per_m2": 1.71, "rough_electron_barrier_at_the_opposite_face_eV": 1.47, "k_mesh": [6, 6, 1], "largest_force_eV_per_angstrom": 0.082, "relaxation_settled": true, "thickest_mixed_layer_angstrom": 0.0, "contact_atoms": 20, "contact_atoms_over_3.6_angstrom_from_the_semiconductors": 16, "structure_from_the_learned_potential": {"lattice_angstrom": [[0.0, 5.38, 0.0], [-4.659, -2.69, 0.0], [-0.008, 1.803, 38.917]], "species": ["Al", "Al", "Al", "Ca", "Al", "N", "N", "N", "Al", "Al", "Al", "N", "N", "N", "Al", "Al", "Al", "N", "N", "N", "Al", "Al", "Al", "N", "N", "N", "Al", "Al", "Al", "N", "N", "N", "Al", "Al", "Al", "N", "N", "N", "Al", "Al", "Al", "N", "N", "N", "Al", "Al", "Al", "N", "N", "N", "Al", "Al", "Al", "N", "N", "N", "Al", "Al", "Al", "Al", "Ca", "Ca", "Al", "Al", "Al", "Ca", "Al", "Ca", "Al", "Al", "Al", "Ca", "Al", "Ca"], "cartesian_positions_angstrom": [[-3.104, 0.9, -14.115], [-0.78, 2.225, -14.11], [-0.792, -0.448, -14.106], [-3.107, 3.582, -12.254], [-1.55, 0.894, -11.618], [-0.064, 0.078, -10.345], [-3.006, 0.012, -10.346], [-1.592, 2.593, -10.345], [-3.178, 1.799, -9.659], [-4.615, -0.84, -9.658], [-1.525, 4.414, -9.658], [-3.125, 1.795, -7.795], [-4.647, -0.882, -7.794], [-1.546, 4.464, -7.794], [-3.098, 0.0, -7.161], [-1.556, 2.681, -7.161], [-0.005, 0.005, -7.162], [-3.103, -0.0, -5.287], [-0.002, 0.001, -5.287], [-1.554, 2.686, -5.287], [0.0, 1.793, -4.667], [-1.553, 4.481, -4.667], [-3.108, 1.793, -4.667], [0.0, 1.793, -2.781], [-1.553, 4.483, -2.781], [-3.106, 1.793, -2.781], [-3.106, 0.0, -2.193], [0.0, 0.0, -2.193], [-1.553, 2.69, -2.193], [-3.106, 0.0, -0.294], [0.0, 0.0, -0.294], [-1.553, 2.69, -0.294], [0.0, 1.793, 0.294], [-1.553, 4.483, 0.294], [-3.106, 1.793, 0.294], [0.0, 1.793, 2.193], [-1.553, 4.483, 2.193], [-3.106, 1.793, 2.193], [-3.106, 0.0, 2.781], [0.0, 0.0, 2.781], [-1.553, 2.69, 2.781], [-3.106, 0.0, 4.682], [-0.0, 0.0, 4.693], [-1.553, 2.69, 4.707], [0.01, 1.793, 5.257], [-1.558, 4.493, 5.257], [-3.112, 1.785, 5.257], [-3.116, 1.776, 7.18], [-4.637, -0.896, 7.18], [-1.562, -0.877, 7.18], [-1.552, 2.691, 7.667], [0.0, 0.002, 7.729], [-3.106, 0.001, 7.787], [-1.554, 2.691, 9.54], [-0.001, 0.001, 9.659], [-3.107, 0.0, 9.808], [-3.077, 1.874, 10.24], [-0.086, 1.781, 10.242], [-1.5, 4.417, 10.242], [-1.557, 2.696, 12.547], [-3.109, 0.005, 12.602], [-0.004, 0.002, 13.474], [-0.019, 2.695, 15.335], [-2.339, -1.351, 15.343], [-2.334, 1.348, 15.349], [-0.011, 0.001, 17.063], [-3.117, 0.002, 17.694], [-1.563, 2.691, 18.301], [-1.564, 0.003, 20.062], [-3.894, 1.348, 20.065], [-3.894, -1.344, 20.067], [-1.564, 2.691, 21.824], [-0.012, 0.003, 22.443], [-3.117, 0.003, 23.082]]}, "structure_relaxed_in_r2scan": {"lattice_angstrom": [[0.0, 5.38, 0.0], [-4.659, -2.69, 0.0], [-0.015, 1.784, 38.868]], "species": ["Al", "Al", "Al", "Ca", "Al", "N", "N", "N", "Al", "Al", "Al", "N", "N", "N", "Al", "Al", "Al", "N", "N", "N", "Al", "Al", "Al", "N", "N", "N", "Al", "Al", "Al", "N", "N", "N", "Al", "Al", "Al", "N", "N", "N", "Al", "Al", "Al", "N", "N", "N", "Al", "Al", "Al", "N", "N", "N", "Al", "Al", "Al", "N", "N", "N", "Al", "Al", "Al", "Al", "Ca", "Ca", "Al", "Al", "Al", "Ca", "Al", "Ca", "Al", "Al", "Al", "Ca", "Al", "Ca"], "cartesian_positions_angstrom": [[-3.102, 0.918, -14.054], [-0.762, 2.238, -14.062], [-0.786, -0.445, -14.049], [-3.106, 3.59, -12.254], [-1.556, 0.892, -11.672], [-0.057, 0.077, -10.296], [-3.013, 0.007, -10.293], [-1.592, 2.599, -10.3], [-3.177, 1.796, -9.664], [-4.621, -0.841, -9.661], [-1.523, 4.417, -9.663], [-3.123, 1.793, -7.764], [-4.651, -0.884, -7.763], [-1.546, 4.466, -7.764], [-3.099, -0.001, -7.176], [-1.558, 2.682, -7.174], [-0.005, 0.005, -7.175], [-3.103, -0.001, -5.275], [-0.002, 0.002, -5.275], [-1.556, 2.686, -5.274], [0.0, 1.794, -4.68], [-1.552, 4.481, -4.68], [-3.108, 1.792, -4.68], [0.0, 1.793, -2.781], [-1.553, 4.483, -2.781], [-3.106, 1.793, -2.781], [-3.106, 0.0, -2.193], [0.0, 0.0, -2.193], [-1.553, 2.69, -2.193], [-3.106, 0.0, -0.294], [0.0, 0.0, -0.294], [-1.553, 2.69, -0.294], [0.0, 1.793, 0.294], [-1.553, 4.483, 0.294], [-3.106, 1.793, 0.294], [0.0, 1.793, 2.193], [-1.553, 4.483, 2.193], [-3.106, 1.793, 2.193], [-3.106, 0.0, 2.781], [0.0, 0.0, 2.781], [-1.553, 2.69, 2.781], [-3.106, 0.0, 4.667], [-0.0, 0.0, 4.679], [-1.553, 2.69, 4.69], [0.011, 1.794, 5.272], [-1.559, 4.492, 5.272], [-3.111, 1.784, 5.272], [-3.115, 1.775, 7.17], [-4.639, -0.894, 7.169], [-1.565, -0.88, 7.17], [-1.553, 2.69, 7.705], [-0.001, 0.001, 7.755], [-3.106, 0.001, 7.829], [-1.552, 2.689, 9.555], [-0.001, 0.0, 9.649], [-3.105, 0.003, 9.809], [-3.077, 1.886, 10.291], [-0.09, 1.773, 10.295], [-1.49, 4.413, 10.293], [-1.553, 2.697, 12.635], [-3.109, 0.003, 12.65], [-0.002, 0.007, 13.501], [-0.022, 2.693, 15.336], [-2.337, -1.357, 15.344], [-2.328, 1.353, 15.352], [-0.011, -0.002, 17.09], [-3.114, 0.005, 17.684], [-1.562, 2.694, 18.293], [-1.565, 0.003, 20.072], [-3.893, 1.345, 20.074], [-3.892, -1.344, 20.073], [-1.566, 2.689, 21.851], [-0.012, -0.001, 22.459], [-3.116, 0.002, 23.056]]}}], "notes_on_the_results": {"notes": ["the search could add or remove atoms at the chemical potentials given, as if from a reservoir, and the interface energy includes what that gained; had the two crystals been their only source, with pure elements left over, the same cells would give 1.80 J/m², or less if those elements reacted in turn"]}, "run_times": ["structure search with the learned potential PET-MAD (74 atoms): 434 s on 16 vCPUs (AMD EPYC).", "r²SCAN relaxation in our DFT code (74 atoms): 93 s on 16 vCPUs (Intel Xeon).", "r²SCAN single point in our DFT code (74 atoms): 128 s on 16 vCPUs (Intel Xeon)."]}